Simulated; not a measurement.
{"formula": "NaVS2", "space_group": "R-3m", "property": "band gap", "method": {"name": "HSE06, without phonons or spin–orbit coupling", "program": "dft", "known_error": "In our tests on 44 magnetic insulators of 3d metals, HSE06 missed the measured gap, mostly an edge of absorption, by 0.7 eV on average, and was usually too wide."}, "notes": ["The least direct gap is taken within one spin.", "HSE06's band edges were sought on its k-mesh, at points where the ground state's bands lie at or near their edges, and where its own levels pointed to a narrower gap. So a place that symmetry doesn't fix is usually taken from those bands, and is only rough.", "HSE06 can open a false gap in a magnetic chalcogenide, pnictide or intermetallic compound of V, Cr, Fe, Co or Ni that is really a metal, or make a real gap far too wide: in one of our tests three times the measured one.", "Coordinates of k are in the reciprocal axes of the conventional cell.", "The remaining notes are on the crystal's structure and ground state.", "Without a U, r²SCAN can turn an insulating sulfide or selenide with moments into a metal, as r²SCAN did GaV₄S₈ in our tests, though most such metals had no gap in HSE06 either.", "r²SCAN can give a metal moments that are too large, or that the real one lacks, and can choose the wrong order."], "caution": "The crystal's structure or ground state is in some doubt; see the notes after the results.", "structure": {"cell": {"a": 3.577, "c": 19.586}, "sites": [["Na", "3a", 0, 0, 0], ["V", "3b", 0, 0, 0.5], ["S", "6c", 0, 0, 0.2355]], "relaxed_in": "r²SCAN", "starting_structure": "a calculated one from the Materials Project"}, "values": {"band_gap_eV": 1.37, "gap_type": "indirect", "valence_top_at": "near k = (0.1, 0, 0.4)", "conduction_bottom_at": "Γ", "least_direct_gap_eV": 1.42, "least_direct_gap_at": "Γ"}, "ground_state": {"method": "r²SCAN", "program": "dft", "energy_above_hull_meV_per_atom": 0, "band_gap_eV": 0.0, "magnetic_order": "ferromagnetic", "kind_of_order_is_decided_in_this_method": false}, "notes_on_the_results": {"notes": ["At their nearest, the two edges' k-points lie 0.24 Å⁻¹ apart.", "Both edges belong to the majority spin.", "The structure was relaxed as a metal's, since r²SCAN leaves it no gap.", "The remaining notes are on the crystal's structure and ground state.", "The magnetic order is undecided, since the lowest states are too close to rank with confidence.", "A distortion to a lower symmetry strains the crystal by up to 1.5%, which is averaged out in the structure that is given."]}, "run_times": {"this_property": ["HSE06 single point with band energies (4 atoms, 240 k-points, bands at 7 k-points, spin-polarised): 30 s on 16 vCPUs (AMD EPYC)."]}}